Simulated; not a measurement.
{"formula": "Y3Mg3Ir2Pt", "space_group": "P-62m", "property": "surface energy and work function", "of": {"face": "(1 0 -1 0)", "termination": "Y, with Ir at 0.50 Å beneath it as cut"}, "method": {"name": "r²SCAN on a slab", "program": "dft", "known_error": "In our r²SCAN tests, work functions were 0.2 eV too low on average and up to 0.7 (37 faces of 16 crystals), and five elements' mean surface energies within 21% of measurement; compounds' are untested."}, "notes": ["The surface stress is rough: in our test on one face of a metal, it went from 0.8 to 1.9 N/m with the mesh and the thickness.", "The cut breaks 13.6 Y–Ir (2.98 Å), 13.6 Y–Mg (3.20 Å) and 6.8 Mg–Ir (2.80 Å) bonds per nm², for the two new faces together.", "The slab is bare and stoichiometric. A learned potential (PET-OMat) chose its cut and starting positions, from which r²SCAN relaxed it. A reconstruction may have been missed, and no other thickness was tried.", "The values leave out spin–orbit coupling."], "structure": {"cell": {"a": 7.299, "c": 4.031}, "sites": [["Y", "3f", 0.4132, 0, 0], ["Mg", "3g", 0.7533, 0, 0.5], ["Ir", "2d", "1/3", "2/3", 0.5], ["Pt", "1a", 0, 0, 0]], "relaxed_in": "r²SCAN", "starting_structure": "a calculated one from the Open Quantum Materials Database", "slab": {"atoms": 18, "thickness_A": 12.6, "surface_cell": {"a": 4.03, "b": 7.3, "gamma": 90.0}}}, "values": {"surface_energy_J_per_m2": 1.27, "work_function_eV": 3.01, "tensile_surface_stress_averaged_over_directions_N_per_m": 0.5, "outer_atoms_move_out_from_slab_middle_A": {"Y": -0.11}}, "ground_state": {"method": "r²SCAN", "program": "dft", "energy_above_hull_meV_per_atom": 0, "magnetic_order": "none"}, "run_times": {"this_property": ["The learned potential PET-OMat, first guess at the structure, which DFT may not use (9 atoms): 9 s on 4 vCPUs (AMD EPYC).", "The learned potential PET-OMat, screening and relaxations of candidate slabs, 3 runs (at most 112 atoms): from 17 s (1 face) to 4.2 min (11 faces) on 16 vCPUs (AMD EPYC), summing to 5.2 min.", "r²SCAN relaxation in a fixed cell, 4 runs (cell with vacuum): from 22 s (18 atoms, 45 k-points, 4 steps) to 5.4 min (54 atoms, 18 k-points, 5 steps) on 16 vCPUs, summing to 7.0 min.", "r²SCAN single point, 5 runs: from 23 s (18 atoms, 112 k-points, cell with vacuum) to 2.1 min (54 atoms, 42 k-points, cell with vacuum) on 16 vCPUs (AMD EPYC), summing to 4.2 min.", "r²SCAN single point, 3 runs (9 atoms): from 53 s (1,088 k-points) to 3.9 min (1,260 k-points) on 4 vCPUs (Intel Xeon), summing to 8.6 min.", "Together these used 5.0 vCPU-hours.", "These runs were for 4 cuts of its faces together."]}}